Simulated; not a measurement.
{"formula": "Ba6AuP2", "space_group": "C2/m", "property": "orbital make-up of the electronic states", "method": {"name": "r²SCAN+rVV10, with Löwdin's projections of the states", "program": "our DFT code", "known_error": "In our tests on 61 crystals, our DFT code and VASP agreed within 0.05 eV on a centre and 1 point on a share nine times in ten, but another choice of orbitals often changes a share by 10 to 60% of itself, and typically moves a centre by 0.1 eV, or by 0.3 for an early metal's d and 0.7 for a metal's p."}, "notes": ["Our DFT code projects the states on free atoms' orbitals, made orthogonal by Löwdin's method, and our own script averages over energy, so counts and shares are approximate.", "A shell's centre is the mean energy of the middle 80% of its filled states, over all its element's atoms, and its marks are the means around their 10% and 90% points. Its count includes its share of the bonds, so a formally empty shell has one too.", "Energies are from the Fermi level, and states are counted down to −12 eV, or −17 for Ba 5p and P 3p. A shell may have gaps between its marks, so its centre is a mean and needn't be a level. Weight in a distant band can pull a mark far out, and the centre too.", "Densities of states are of both spins, and are converged to about 5%, except beside narrow peaks and in dips. Those at the Fermi level are averaged over about 0.1 eV, so beside a steep edge they take in its tail.", "The rest of the states lies in shells that aren't named, such as most elements' outer s, or in no orbital, as between the atoms. Most metals' empty p shells aren't projected on, so their neighbours' counts and shares take in part of that weight.", "The empty d shell of Ba is projected on for the shares, and not for the counts.", "The d shell of Ba is wide enough to take in part of the neighbours' states, so its weight at the Fermi level can be too high.", "These states are calculated without spin–orbit coupling, which would split Au 5d and Ba 5p.", "The remaining notes are on the crystal's structure and ground state.", "r²SCAN+rVV10 can give a metal moments that are too large, or that the real one lacks, and can choose the wrong order."], "structure": {"cell": {"a": 20.523, "b": 4.665, "c": 9.277, "beta": 102.93}, "sites": [["Ba", "4i", 0.1624, 0, 0.1035], ["Ba", "4i", 0.1745, 0, 0.5766], ["Ba", "4i", 0.4915, 0, 0.7466], ["Au", "2a", 0, 0, 0], ["P", "4i", 0.3347, 0, 0.6603]], "relaxed_in": "r²SCAN+rVV10", "starting_structure": "a calculated one from the Alexandria database"}, "values": {"filled_shells": {"Ba 5p": {"electrons_per_atom": 6.0, "centre_eV": -14.36, "lower_mark_eV": -14.6, "upper_mark_eV": -14.1}, "Au 5d": {"electrons_per_atom": 9.8, "centre_eV": -4.92, "lower_mark_eV": -5.0, "upper_mark_eV": -4.8}, "P 3p": {"electrons_per_atom": 5.0, "centre_eV": -1.95, "lower_mark_eV": -2.6, "upper_mark_eV": -1.4}}, "states_at_the_fermi_level_per_eV_per_atom": 0.45, "mean_states_per_eV_per_atom_in_ranges_from_the_fermi_level": {"−1.5 to 0 eV": 0.37, "−0.3 to 0 eV": 0.46, "0 to 0.3 eV": 0.59, "0 to 1.5 eV": 1.2}, "shares_at_the_fermi_level_percent": {"Ba 5d": 61, "P 3p": 5, "the rest": 33}, "states_at_the_fermi_level_per_eV_per_atom_of_its_element": {"Ba 5d": 0.41, "Au 5d": 0.01, "P 3p": 0.11}}, "ground_state": {"method": "r²SCAN+rVV10", "program": "our DFT code", "energy_above_hull_meV_per_atom": 47, "magnetic_order": "antiferromagnetic"}, "notes_on_the_results": {"notes": ["Within 1.5 eV of the Fermi level the density of states, per eV and atom and averaged over about 0.1 eV, is highest (1.61) at +1.35 eV. Unaveraged, it is under 0.002, as in a gap or a very light band, from about −1.63 to −1.33 eV."]}, "run_times": {"this_property": ["Our DFT code, r²SCAN+rVV10 single point with density of states, 4 runs (18 atoms, 96 k-points, 448-point k-mesh for the density of states, spin-polarised): 11 to 14 min each on 16 vCPUs (AMD EPYC), summing to 49 min.", "Our DFT code, r²SCAN+rVV10 single point with density of states, 2 runs (18 atoms, 216 k-points, 448-point k-mesh for the density of states, spin-polarised): 12 min each on 32 vCPUs (AMD EPYC).", "Together these used 26 vCPU-hours.", "Of these, the runs added for the analysis of the shells (methods run: r²SCAN+rVV10) used 13 vCPU-hours.", "Of these, the runs added for the analysis of the Fermi level (methods run: r²SCAN+rVV10) used 14 vCPU-hours.", "A calculation may also rest on runs that weren't added for it."]}}